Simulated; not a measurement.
{"formula": "LaP2", "space_group": "P2_1/c", "property": "elastic stiffness", "method": {"name": "r²SCAN, from the stresses under strains of about 1% with the atoms relaxed, at 0 K", "program": "dft", "known_error": "In our tests of r²SCAN on semiconductors and insulators without moments, the bulk modulus was typically 6% from the measured one (167 crystals), and the shear modulus 4%, mostly too high (57). The strained cells have tetrahedra with Blöchl's correction."}, "notes": ["The constants are the independent ones, in Voigt's notation, with x along a and y in the plane of a and b.", "The first three moduli are a polycrystal's, as Hill's means of Reuss's and Voigt's bounds, and they give the sound speeds and the Debye temperature. The hydrostatic bulk modulus is a single crystal's, in the limit of zero pressure. The minimum conductivity is Cahill's estimate of what vibrations alone would carry in the same solid fully disordered, at high temperature, and isn't the crystal's.", "An elastically stable crystal can still have unstable vibrations."], "caution": "The crystal's structure or ground state is in some doubt; see the notes after the results.", "structure": {"cell": {"a": 4.158, "b": 6.688, "c": 10.311, "beta": 105.61}, "sites": [["La", "4e", 0.0815, 0.1833, 0.3596], ["P", "4e", 0.312, 0.6206, 0.4542], ["P", "4e", 0.4689, 0.1661, 0.6623]], "relaxed_in": "r²SCAN", "starting_structure": "a calculated one from the Alexandria database"}, "values": {"bulk_modulus_GPa": 73.8, "shear_modulus_GPa": 44.1, "young_modulus_GPa": 110, "poisson_ratio": 0.25, "elastically_stable": true, "elastic_constants_GPa": {"C11": 125, "C12": 44.8, "C13": 50.7, "C22": 118, "C23": 45.8, "C33": 142, "C44": 46.2, "C55": 53.2, "C66": 44.8, "C15": -0.7, "C25": -9.4, "C35": 16.8, "C46": -1.1}, "density_g_per_cm3": 4.83, "hydrostatic_bulk_modulus_GPa": 73.5, "bulk_modulus_bounds_GPa": [73.5, 74.1], "shear_modulus_bounds_GPa": [43.1, 45.1], "universal_anisotropy_index": 0.24, "bulk_over_shear_modulus": 1.68, "young_moduli_along_x_y_z_GPa": [98.6, 92.4, 107], "linear_compressibilities_along_x_y_z_per_TPa": [4.62, 5.26, 3.72], "longitudinal_sound_speed_km_per_s": 5.24, "transverse_sound_speed_km_per_s": 3.02, "mean_sound_speed_km_per_s": 3.35, "debye_temperature_K": 351, "minimum_lattice_thermal_conductivity_W_per_m_K": 0.78}, "measured": ["Measured on LaP2 (high-temperature LaAs2 type, Cc): density 4.86 g/cm³ (single crystal)."], "ground_state": {"method": "r²SCAN", "program": "dft", "energy_above_hull_meV_per_atom": 11, "magnetic_order": "none"}, "notes_on_the_results": {"notes": ["The remaining notes are on the crystal's structure and ground state.", "The crystal lies 11 meV per atom above another structure of this formula, a measured one (COD 1540873) in space group Cc.", "In r²SCAN, a gap as narrow as this crystal's is often half the real one, or less."]}, "run_times": {"this_property": ["r²SCAN relaxation in a fixed cell for the elastic constants, 8 runs (12 atoms, 1,120 k-points): from 48 s (4 steps) to 1.8 min (6 steps) on 16 vCPUs (AMD EPYC), summing to 9.5 min."]}}